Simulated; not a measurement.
{"formula": "LaSbO4", "space_group": "P2_1/c", "property": "Seebeck coefficient against doping and temperature", "of": {"carriers": "electrons"}, "method": {"name": "Boltzmann equation at a constant relaxation time, on HSE06's bands with spin–orbit coupling, as our own script fitted them to its levels and r²SCAN's", "program": "Our DFT code and BoltzTraP2 26.3.1", "known_error": "In our only tests with gaps over 1 eV in r²SCAN, on three oxides and TiCoSb, whose gaps reach 2.2 eV, it fell short of all 14 measured coefficients, typically by a third. Our checks add no k-points between the lines that a note describes, so a value can occasionally be off by several times what they show, above all where many bands cross near an edge, as in a supercell."}, "notes": ["Each mass is that of one parabolic band with as many electrons and the same conductivity or Seebeck coefficient.", "The values without an axis are for grains of all orientations side by side. In so low a symmetry the axes are the conductivity's principal ones, which are found anew at each doping and temperature.", "While one sign of carrier conducts, the coefficient depends on how the relaxation time changes with energy, and not on its length. The second set of values has scattering in proportion to the density of states, which in doped crystals missed measurements by more, nearly always falling short, and sometimes had the wrong sign.", "The highest power factor is sought among the dopings of 10¹⁷ to 10²¹ per cm³ that give the coefficient the carriers' own sign, and leave the Fermi level within 0.5 eV of the gap.", "Doping only moves the Fermi level in the static crystal's bands, which is crude at 10²¹ per cm³. Phonon drag and polarons are left out, and whether the crystal can be so doped or so heated isn't calculated.", "The remaining notes are on the crystal's structure and ground state.", "The gap in r²SCAN is typically 20 to 30% too narrow, by our tests."], "caution": "Some of these results are doubtful; see the notes after them.", "values": {"net_doping_per_cm3": [1e+18, 1e+19, 1e+20, 1e+21], "seebeck_coefficient_microvolt_per_K": {"300 K": [-404, -214, -70, null], "600 K": [-496, -301, -127, null], "900 K": [-550, -354, -169, null]}, "seebeck_coefficient_with_scattering_by_density_of_states_microvolt_per_K": {"300 K": [-356, -170, -42, null], "600 K": [-444, -250, -84, null], "900 K": [-495, -299, -118, null]}, "seebeck_coefficient_by_axis_microvolt_per_K": {"best conducting": {"300 K": [-405, -215, -71, null], "600 K": [-497, -302, -128, null], "900 K": [-551, -354, -169, null]}, "second": {"300 K": [-404, -214, -70, null], "600 K": [-496, -301, -127, null], "900 K": [-551, -354, -170, null]}, "third": {"300 K": [-404, -214, -69, null], "600 K": [-496, -300, -126, null], "900 K": [-550, -353, -169, null]}}, "conductivity_over_relaxation_time_1e18_per_ohm_m_s": {"300 K": [0.054, 0.54, 5.0, null], "600 K": [0.051, 0.51, 4.8, null], "900 K": [0.048, 0.48, 4.6, null]}, "conductivity_over_relaxation_time_by_axis_1e18_per_ohm_m_s": {"best conducting": {"300 K": [0.06, 0.6, 5.6, null], "600 K": [0.057, 0.57, 5.4, null], "900 K": [0.054, 0.54, 5.1, null]}, "second": {"300 K": [0.057, 0.56, 5.2, null], "600 K": [0.053, 0.53, 5.0, null], "900 K": [0.05, 0.5, 4.7, null]}, "third": {"300 K": [0.047, 0.46, 4.2, null], "600 K": [0.044, 0.44, 4.1, null], "900 K": [0.041, 0.41, 3.9, null]}}, "fermi_level_above_the_conduction_band_bottom_eV": {"300 K": [-0.06, 0.01, 0.14, null], "600 K": [-0.17, -0.04, 0.13, null], "900 K": [-0.3, -0.12, 0.1, null]}, "conductivity_mass_in_electron_masses": {"300 K": [0.52, 0.52, 0.56, null], "600 K": [0.55, 0.55, 0.59, null], "900 K": [0.58, 0.59, 0.62, null]}, "seebeck_mass_in_electron_masses": {"300 K": [0.5, 0.5, 0.52, null], "600 K": [0.51, 0.51, 0.52, null], "900 K": [0.52, 0.52, 0.53, null]}, "highest_power_factor_over_relaxation_time_1e10_W_per_m_K2_s": {"300 K": 2.9, "600 K": 7.8, "900 K": 13}, "doping_at_that_power_factor_per_cm3": {"300 K": 3e+19, "600 K": 9e+19, "900 K": 1e+20}, "seebeck_coefficient_at_that_power_factor_microvolt_per_K": {"300 K": -134, "600 K": -137, "900 K": -148}, "gap_of_these_bands_eV": 4.95}, "structure": {"cell": {"a": 5.421, "b": 5.095, "c": 13.672, "beta": 109.52}, "sites": [["La", "4e", 0.1553, 0.1994, 0.1638], ["Sb", "4e", 0.4189, 0.2485, 0.4306], ["O", "4e", 0.0877, 0.1244, 0.333], ["O", "4e", 0.2563, 0.5638, 0.4722], ["O", "4e", 0.3632, 0.0714, 0.5552], ["O", "4e", 0.4948, 0.1045, 0.8136]], "relaxed_in": "r²SCAN", "starting_structure": "a calculated one from the Materials Project"}, "ground_state": {"method": "r²SCAN", "program": "our DFT code", "energy_above_hull_meV_per_atom": 0, "magnetic_order": "none"}, "notes_on_the_results": {"notes": ["The bands are r²SCAN's, corrected by a fit to HSE06's own levels at 36 k-points. Near the edges the fit misses a point that is left out of it by about 4 meV, on average.", "The bands have a gap of 4.95 eV, against a gap of 3.88 eV in r²SCAN with spin–orbit coupling. HSE06 places f bands only roughly, so these results would be unreliable if the narrow f bands of La lay near a band edge, which this calculation doesn't tell.", "The sums count the calculated bands' states within 1.2 eV of the band edges, with BoltzTraP2's limit on the Fermi function's argument (fd._FD_XMAX) set to 60. For the second set, our script finds the mean squared velocity at each energy in bins of 0.005 meV, on up to eight randomly shifted k-meshes.", "BoltzTraP2 interpolated the bands from 810 k-points that symmetry leaves distinct, and misses further points near the edges by about 1 meV. The crystal's lattice planes lie up to 12.9 Å apart, so each k-point near a band edge was put on a line of 16 across the zone, at right angles to those planes. As a check, the sums were repeated with lines of half as many, and with a Fourier series that is smoother from one line to the next, each time with other random shifts. That changes the given tables of Seebeck coefficients and conductivities by 1% or less, with a coefficient's size taken as at least 86 μV/K and at most 500.", "A null Seebeck coefficient at one doping is where the Fermi level would lie over 0.5 eV beyond the gap, which wasn't calculated.", "The remaining notes are on the crystal's structure and ground state.", "Only estimates put some other structures of this formula higher, so one may still be lower. They rest partly on a stored DFT result in ABINIT's r²SCAN, shifted by a fit to the scale of our DFT code's r²SCAN, and partly on a structure that a learned potential relaxed, and DFT didn't."]}, "run_times": {"this_property": ["Our DFT code, r²SCAN+SOC single point with band energies, 7 runs (24 atoms, 32 k-points): from 17 s (bands at 6 k-points) to 56 s (bands at 53 k-points) on 16 vCPUs (AMD EPYC), summing to 3.9 min.", "Gaussian-process model of a hybrid's correction to the bands, 3 runs: 2 s each on 4 vCPUs (AMD EPYC), summing to 6 s.", "Our DFT code, HSE06+SOC single point with band energies, 4 runs (24 atoms, 12 k-points, light settings): from 82 s (bands at 6 k-points) to 1.8 min (bands at 9 k-points) on 32 vCPUs (AMD EPYC), summing to 6.0 min.", "Our DFT code, r²SCAN+SOC single point with band energies, 9 runs (24 atoms, 32 k-points): from 54 s (bands at 72 k-points) to 8.2 min (bands at 71 k-points) on 16 vCPUs (Intel Xeon), summing to 20 min.", "BoltzTraP2, band interpolation and Boltzmann transport, 3 runs (24 atoms, 20 bands): from 15 s (410 irreducible k-points) to 36 s (810 irreducible k-points) on 4 vCPUs (AMD EPYC), summing to 84 s.", "Together these used 9.6 vCPU-hours."]}}